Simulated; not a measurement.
{"formula": "LiEu4(CN2)3I3", "space_group": "P6_3/mmc", "property": "refractive index and optical absorption", "method": {"name": "r²SCAN by independent particles, moved to HSE06's gap, without excitons, local fields, phonons or spin–orbit coupling", "program": "dft", "known_error": "In our test on PbTe, whose gap spin–orbit coupling nearly closes, this method falsely made it a solar cell of 28% efficiency."}, "notes": ["Spin–orbit coupling, which is left out, may change the gap and this spectrum.", "The onsets share the error of HSE06's gap. In our tests on three rock-salt chalcogenides of divalent europium, HSE06's gap was 1 to 1.5 eV narrower than the measured one, and we have no test on its other compounds.", "The remaining notes are on the crystal's structure and ground state.", "r²SCAN can make the volume of a compound of divalent Eu 5% too small.", "r²SCAN puts europium's filled 4f states too high, so the real gap may be much wider than r²SCAN's.", "The ground state's band edges weren't searched for again with spin–orbit coupling, so its gap with that may be too wide. The ground state's two gaps alone don't show whether spin–orbit coupling has inverted the bands.", "With spin–orbit coupling a gap in r²SCAN is usually too narrow, unless the bands are inverted, so it needn't be nearer the real one than the gap without.", "r²SCAN can choose the wrong magnetic order, or give one to a crystal that really has none."], "caution": "Some of these results are doubtful; see the notes after them.", "values": {"refractive_index_at_long_wavelengths": 2.08, "electronic_permittivity": 4.34, "refractive_index_at_589_nm": 2.22, "refractive_index_at_589_nm_by_polarisation": {"across c": 2.26, "along c": 2.14}, "birefringence_at_long_wavelengths": 0.132, "birefringence_at_589_nm": 0.121, "abbe_number": null, "onset_of_direct_absorption_at_1_per_μm_eV": 2.3, "onset_above_band_gap_eV": 0.07, "onset_of_direct_absorption_at_10_per_μm_eV": 2.94, "direct_absorption_at_589_nm_per_μm": 0, "efficiency_of_an_ideal_solar_cell_0.5_μm_thick_by_direct_absorption_percent": 15.3}, "structure": {"cell": {"a": 10.698, "c": 6.769}, "sites": [["Li", "2a", 0, 0, 0], ["Eu", "2c", "1/3", "2/3", 0.25], ["Eu", "6h", 0.7868, 0.5736, 0.25], ["C", "6g", 0.5, 0, 0], ["N", "12k", 0.4342, 0.8684, 0.5241], ["I", "6h", 0.1309, 0.2618, 0.25]], "relaxed_in": "r²SCAN", "starting_structure": "a measured one from the Crystallography Open Database"}, "ground_state": {"method": "r²SCAN", "program": "dft", "energy_above_hull_meV_per_atom": 0, "magnetic_order": "ferromagnetic"}, "notes_on_the_results": {"notes": ["Spin–orbit coupling takes much of r²SCAN's gap, so this spectrum, which lacks it, may be far from the real one.", "Every transition is moved up by 1.76 eV, which makes the least direct gap 2.23 eV, as in HSE06. That is also its band gap.", "The transition across r²SCAN's least direct gap, at Γ, is forbidden or nearly so: its Kane energy 2|p|²/m is under 0.01 eV. No transition at that point up to 3.0 eV higher has a mean Kane energy of 1 eV.", "Some polarisation reaches 1 per μm at 2.26 eV, and at 2.39 eV all of them do, a spread of 0.13 eV. By axis, it is first reached at 2.39 eV across c and 2.26 eV along c.", "Up to 9 eV, the mean ε₂, smoothed by 0.1 eV, has peaks of 2.1 at 3.1 eV and 7.6 at 8.1 eV.", "The mean index rises by 0.1088 from 656 to 486 nm, for an Abbe number of 11.2, which doesn't count, since the crystal absorbs at or near those wavelengths.", "Sunlight (AM1.5G) offers 10.1 mA/cm² above the band gap of 2.23 eV, of which a film 500 nm thick on a mirror, with no reflection at its front, absorbs 8.6. With only the radiative loss of a perfect absorber with that gap, a film's efficiency would be 15.3%. That is as uncertain as the absorption near the edge.", "The shift exceeds the gap that it corrects, so the strength of the absorption near the edge is uncertain. Where that absorption is strong, the index is uncertain too, even at long wavelengths. In a magnet one shift for all transitions is crude, and those within an ion's own shell, which colour many such crystals, are missing. Local fields, which are strong in a molecule or a molecular ion, would lower the index most along its bonds, and can halve the birefringence. If p, d or f levels of I form a band edge, spin–orbit coupling mixes them, which can brighten a weak or forbidden transition, though not one that parity forbids, and can shrink the spread between polarisations. r²SCAN misplaces the f levels of Eu, so the transitions from or to them are unreliable."]}, "run_times": {"this_property": ["HSE06 single point with band energies (34 atoms, 12 k-points, bands at 4 k-points, spin-polarised): 91 s on 32 vCPUs (AMD EPYC).", "r²SCAN single point with independent-particle optics (34 atoms, 96 k-points, 417 bands, k·p interpolation between the k-points, spin-polarised): 4.0 min on 16 vCPUs (AMD EPYC).", "r²SCAN single point with independent-particle optics (34 atoms, 96 k-points, 1 k-point for the optics, 137 empty bands, spin-polarised): 2.5 min on 16 vCPUs (AMD EPYC).", "Together these used 2.5 vCPU-hours."]}}